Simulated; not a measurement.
{"material": "amorphous Si₁₇Sb₁₄Te₆₉", "family": "chalcogenide glasses", "design": {"Ge": 0, "As": 0, "Sb": 14, "Si": 17, "Ga": 0, "chalcogens": {"Te": 100}}, "nominal_atomic_percent": {"Si": 17, "Sb": 14, "Te": 69.0}, "method": "One small cell of this glass, which a learned potential quenched from the melt. r²SCAN-D3 in the DFT code relaxed the atoms without spin, in a cell whose volume the potential had set, and HSE06 was run on the result. A gap lies between a cell's highest filled and lowest empty levels at Γ. The gap without tail states leaves about four orbitals per hundred atoms out of each band. The formation energy is from the elements' crystals, with no correction. The quench is many orders of magnitude faster than any real melt's, and the glass has no hydrogen or pores, so a deposited film may be denser or lighter. This composition may crystallise or unmix when it is really melted. In tests r²SCAN-D3 lowered the potential's resting cells by 20 to 75 meV/atom, so the potential's structures are approximate. No glass with Sb and without Ge was compared with measurements. In such selenides this potential has given Sb four Se at 2.72 Å, where measured Ge–Ga–Sb–Se glasses have three at 2.58 Å, so this network may be its artefact.", "check_against_measurements": "None of these values has been checked against measurements.", "atoms_in_the_cell": {"Sb": 12, "Si": 14, "Te": 57}, "shows_crystalline_order": false, "formation_energy_ev_per_atom": 0.02, "r2scan_gap_ev": 0.714, "r2scan_gap_without_tail_states_ev": 1.164, "hse06_gap_ev": 0.997, "hse06_gap_without_tail_states_ev": 1.522, "relaxation": {"converged": true, "steps": 22, "energy_change_ev": -3.216, "largest_force_left_ev_per_angstrom": 0.029}, "structure_from_the_learned_potential": {"cubic_cell_side_angstrom": 14.43, "positions_angstrom": {"Sb": [[13.165, 5.768, 13.873], [9.094, 10.652, 11.491], [1.548, 13.674, 13.594], [7.736, 13.147, 8.632], [5.244, 7.523, 0.036], [8.031, 9.189, 7.722], [2.619, 5.315, 12.094], [14.325, 1.442, 8.034], [9.937, 6.023, 11.553], [5.71, 1.926, 10.458], [4.2, 8.806, 5.692], [10.961, 7.837, 4.326]], "Si": [[2.713, 1.499, 12.778], [0.072, 2.863, 4.709], [1.428, 9.281, 12.83], [7.321, 7.627, 3.565], [0.294, 8.438, 10.962], [3.391, 10.232, 11.922], [1.726, 8.582, 9.108], [10.634, 0.087, 2.71], [9.422, 13.273, 1.149], [7.343, 6.076, 5.328], [0.467, 9.545, 5.694], [1.803, 7.64, 5.623], [6.932, 4.329, 2.118], [11.645, 0.573, 10.233]], "Te": [[3.259, 13.314, 2.105], [12.579, 9.587, 10.36], [6.792, 3.724, 4.573], [2.863, 2.061, 10.31], [11.531, 7.308, 9.218], [3.205, 0.763, 5.839], [12.913, 13.442, 2.33], [3.245, 12.459, 10.701], [5.07, 10.476, 13.74], [4.655, 4.759, 1.189], [6.15, 1.65, 7.533], [4.05, 8.474, 10.169], [5.033, 8.437, 2.869], [9.567, 0.122, 13.389], [12.415, 9.504, 6.121], [8.494, 6.312, 1.735], [10.663, 11.092, 0.935], [13.336, 2.4, 10.576], [13.397, 3.611, 2.585], [7.148, 14.144, 4.274], [1.202, 10.704, 3.581], [0.575, 0.366, 4.831], [8.413, 9.863, 14.258], [12.22, 13.988, 8.017], [14.092, 8.926, 2.1], [7.402, 5.033, 12.784], [0.436, 12.814, 11.123], [7.05, 12.776, 1.838], [1.323, 6.459, 7.784], [8.756, 2.612, 7.77], [8.721, 9.597, 4.307], [14.368, 5.911, 11.144], [5.073, 1.41, 13.668], [7.961, 2.285, 0.981], [11.376, 3.846, 12.897], [9.72, 6.088, 6.23], [2.327, 7.313, 14.213], [6.076, 11.191, 7.418], [6.024, 4.748, 10.439], [9.92, 11.304, 8.389], [10.481, 2.575, 2.333], [9.811, 13.856, 4.981], [1.25, 6.261, 3.612], [1.432, 3.405, 13.828], [7.705, 8.404, 10.518], [12.994, 3.474, 6.626], [3.926, 12.699, 4.804], [9.288, 1.587, 10.325], [14.233, 10.589, 14.221], [1.44, 10.722, 7.739], [11.038, 7.656, 13.568], [14.033, 0.834, 0.516], [4.045, 1.538, 1.938], [5.613, 6.751, 7.061], [6.845, 12.343, 11.172], [11.749, 13.244, 12.061], [2.356, 3.958, 4.796]]}}, "structure_relaxed_by_dft": {"cubic_cell_side_angstrom": 14.43, "positions_angstrom": {"Sb": [[12.88, 5.894, 13.637], [8.931, 11.134, 11.557], [1.382, 13.871, 13.548], [7.664, 13.036, 8.268], [5.176, 7.754, 14.416], [8.148, 9.043, 8.108], [3.003, 5.126, 11.757], [14.32, 1.431, 8.439], [9.546, 6.481, 11.716], [6.288, 2.379, 10.376], [3.982, 8.985, 5.438], [11.097, 7.536, 4.211]], "Si": [[2.818, 1.489, 12.702], [14.427, 2.576, 4.908], [1.442, 9.167, 12.618], [7.542, 7.761, 3.356], [0.234, 8.254, 10.805], [3.384, 10.199, 11.786], [1.818, 8.24, 9.068], [10.928, 0.285, 2.753], [9.519, 13.603, 1.259], [7.343, 6.304, 5.186], [0.394, 8.945, 5.657], [1.982, 7.229, 5.592], [6.99, 4.371, 2.084], [11.384, 0.841, 10.303]], "Te": [[3.184, 13.172, 2.569], [12.537, 9.505, 10.227], [6.328, 4.125, 4.517], [3.257, 2.273, 10.308], [11.106, 7.308, 9.376], [2.412, 0.178, 6.681], [13.169, 13.77, 2.026], [3.141, 12.406, 10.56], [4.779, 10.602, 13.804], [4.752, 4.723, 1.018], [6.028, 1.524, 7.662], [4.096, 8.355, 10.172], [5.345, 8.887, 2.757], [9.166, 0.758, 13.729], [12.413, 9.005, 6.254], [8.547, 6.314, 1.533], [10.738, 11.493, 0.658], [13.349, 2.336, 10.943], [13.476, 3.578, 2.842], [7.971, 13.936, 4.862], [1.12, 10.34, 3.65], [0.277, 0.017, 4.839], [8.195, 10.554, 14.346], [12.262, 13.942, 8.37], [13.965, 8.873, 1.873], [5.81, 4.941, 12.672], [0.405, 12.72, 11.136], [7.4, 12.716, 2.35], [1.821, 6.045, 7.81], [8.741, 2.019, 7.196], [9.167, 9.566, 3.986], [14.175, 5.812, 11.024], [5.038, 0.882, 13.805], [7.761, 2.024, 1.743], [10.934, 4.011, 13.073], [9.677, 5.863, 6.029], [2.355, 7.207, 14.004], [6.095, 10.845, 7.416], [6.557, 5.086, 9.769], [9.915, 11.281, 8.481], [10.718, 2.789, 2.818], [10.7, 13.434, 4.897], [2.027, 5.634, 3.673], [1.712, 3.529, 13.699], [7.5, 8.671, 10.926], [13.014, 3.338, 6.845], [4.321, 13.207, 5.032], [9.578, 2.645, 9.823], [14.292, 10.51, 14.1], [1.587, 10.264, 7.505], [11.076, 8.054, 13.5], [13.618, 0.999, 14.265], [3.727, 1.327, 1.756], [5.642, 7.127, 6.9], [6.782, 12.872, 11.01], [10.987, 13.535, 12.052], [2.462, 3.257, 5.104]]}}, "run_times": ["a learned potential's quench at 0.5 K/ps in LAMMPS, 4 melts to a run, 4 runs (400 atoms): 5,783 to 5,879 s each on 4 vCPUs (AMD EPYC).", "a learned potential's quench of 6 small cells in LAMMPS (83 atoms): 315 s on 4 vCPUs (AMD EPYC).", "r²SCAN-D3 relaxation, 6 runs (76 to 83 atoms): 145 to 356 s each on 16 vCPUs (AMD EPYC).", "r²SCAN-D3 single point, 6 runs (76 to 83 atoms): 10 to 16 s each on 16 vCPUs (AMD EPYC).", "HSE06 single point, 6 runs (76 to 83 atoms): 30 to 55 s each on 16 vCPUs (AMD EPYC)."]}